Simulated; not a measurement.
{"formula": "Ag2CdSnSe4", "space_group": "I-42m", "property": "relaxed structure and formation energy", "method": {"name": "r²SCAN+rVV10", "program": "dft", "known_error": "On compounds with a large volume per atom in our tests, it missed measured formation enthalpies by 0.06 eV per atom and volumes by 1.7% on average. Its competing phases and elements may have used any of our builds. Put on one zero, their energies agreed within 0.13 meV per atom in nine of ten, but about one magnetic run in fifty ended in another state."}, "notes": ["The values with spin–orbit coupling rest on a further run, with no atom moved. All the others leave it out.", "The hull is built from a list of measured and predicted phases of these elements, in the same method. Most of those were relaxed by a learned potential and then loosely by DFT, which in a few left the potential's cell as it was.", "In our tests the cohesive energies of 22 transition metals missed by 0.4 eV per atom on average, and a compound carries its elements' errors in proportion.", "The formation energy is relative to fcc Ag, hcp Cd, grey Sn and trigonal Se.", "Its two gaps alone don't show whether spin–orbit coupling has inverted the bands.", "r²SCAN+rVV10 puts Cu's and Ag's filled d levels too high, so such a compound's gap is typically 0.6 to 1.1 eV too narrow, and can close."], "caution": "Some of these results are doubtful; see the notes after them.", "values": {"formation_energy_eV_per_atom": -0.381, "energy_above_hull_meV_per_atom": 14, "cohesive_energy_eV_per_atom": 3.12, "band_gap_eV": 0.14, "gap_is_direct": true, "least_direct_gap_eV": 0.14, "density_g_per_cm3": 5.75, "volume_Å3_per_atom": 27.54, "magnetic_order": "none", "formation_energy_with_spin_orbit_eV_per_atom": -0.378, "band_gap_with_spin_orbit_eV": 0.08, "least_direct_gap_with_spin_orbit_eV": 0.08, "dimensions_of_bonding": 3, "is_polar": false, "nearest_neighbours_Å": {"Sn–Se": 2.56, "Ag–Se": 2.62, "Cd–Se": 2.66}, "neighbours": {"Ag": "4 Se at 2.62 Å [AgSe₄ tetrahedron]", "Cd": "4 Se at 2.66 Å [CdSe₄ tetrahedron]", "Sn": "4 Se at 2.56 Å [SnSe₄ tetrahedron]", "Se": "1 Sn at 2.56 Å, 2 Ag at 2.62 Å and 1 Cd at 2.66 Å"}, "lowest_mixture_of_other_formulas": [{"formula": "Ag8SnSe6", "space_group": "Pmn2_1", "share_of_atoms": 0.469, "formation_energy_eV_per_atom": -0.191, "structure_is_from": "the Materials Project"}, {"formula": "SnSe2", "space_group": "P-3m1", "share_of_atoms": 0.281, "formation_energy_eV_per_atom": -0.443, "structure_is_from": "the Materials Project"}, {"formula": "CdSe", "space_group": "P6_3mc", "share_of_atoms": 0.25, "formation_energy_eV_per_atom": -0.726, "structure_is_from": "the Materials Project"}], "energy_above_that_mixture_meV_per_atom": 14}, "measured": ["Measured on Ag2CdSnSe4 (orthorhombic, Cmc21): density 5.821 g/cm³ (X-ray density).", "Measured on Ag2CdSnSe4 (orthorhombic, Cmc21): density 5.821 g/cm³ (calculated from X-ray cell).", "Measured on Ag2CdSnSe4 (orthorhombic, Cmc21): formation enthalpy -300.8 kJ/mol (298 K, EMF).", "Measured on Ag2CdSnSe4 (orthorhombic, Cmc21): formation enthalpy -0.3897 eV/atom (298 K, EMF)."], "structure": {"cell": {"a": 5.971, "c": 12.358}, "sites": [["Ag", "4d", 0, 0.5, 0.25], ["Cd", "2a", 0, 0, 0], ["Sn", "2b", 0, 0, 0.5], ["Se", "8i", 0.2422, 0.2422, 0.376]], "relaxed_in": "r²SCAN+rVV10", "before_relaxation": {"source": "a calculated one from the Open Quantum Materials Database", "space_group": "I-42m", "cell": {"a": 6.085, "c": 12.451}, "sites": [["Ag", "4d", 0, 0.5, 0.25], ["Cd", "2a", 0, 0, 0], ["Sn", "2b", 0, 0, 0.5], ["Se", "8i", 0.2422, 0.2422, 0.3751]]}}, "notes_on_the_results": {"notes": ["A learned potential took the relaxation's first steps, and DFT finished it. Its relaxation looked for no distortion of lower symmetry, except any that an order of spins or orbitals brings. A separate calculation of its harmonic phonons, in the same method, gave an imaginary mode. That may mean that the crystal would distort at 0 K. These values are for the structure as given.", "With a gap as narrow as this crystal's, r²SCAN+rVV10 can put the wrong valley lowest, as it does in Ge.", "Through its 4 Se, Ag shares corners with 4 Ag (Ag–Se–Ag 107°), 4 Cd and 4 Sn. Through its 4 Se, Cd shares corners with 8 Ag and 4 Sn. Through its 4 Se, Sn shares corners with 8 Ag and 4 Cd.", "Learned potentials relaxed some other structures of this formula and put them higher, and DFT didn't calculate them, so one may still be lower. The nearest is in space group Pm, and is estimated to lie about 40 meV per atom higher.", "The relaxed crystal is itself among the listed phases, one from OQMD.", "No moments survive from a start with parallel spins.", "The band gap is direct, at Γ."]}, "run_times": {"relaxation_and_ground_state": ["The learned potential PET-MAD, first guess at the structure, which DFT may not use (8 atoms): 14 s on 4 vCPUs (AMD EPYC).", "r²SCAN+rVV10 single point, 6 runs (8 atoms): from 8 s (75 k-points, light settings) to 20 s (256 k-points) on 4 vCPUs (AMD EPYC), summing to 84 s.", "r²SCAN+rVV10 relaxation (8 atoms, 75 k-points, 5 steps): 16 s on 4 vCPUs (AMD EPYC).", "r²SCAN+rVV10 single point with band energies, 3 runs (8 atoms, 147 k-points): from 13 s (bands at 3 k-points) to 27 s (bands at 70 k-points) on 4 vCPUs (AMD EPYC), summing to 53 s.", "r²SCAN+rVV10+SOC single point with band energies, 2 runs (8 atoms, 75 k-points): 13 s (bands at 7 k-points) and 15 s (with a search for the band edges over many further k-points) on 16 vCPUs (AMD EPYC).", "Together these used 19 vCPU-minutes."]}}